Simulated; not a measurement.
{"formula": "Zn3InGaO6", "space_group": "R3m", "property": "surface energy and band edges", "of": {"face": "(0 1 -1 5)", "terminations": ["2 O, with ZnGa at 0.64 Å beneath it as cut", "2 O, with 2 Zn at 0.64 Å beneath it as cut"]}, "method": {"name": "r²SCAN on a slab, with HSE06 for the band edges that are marked so", "program": "dft", "known_error": "We haven't tested such a face's values against measurement."}, "notes": ["The cut isn't flat, but goes round some atoms.", "The cut breaks 8.3 In–O (2.18 to 2.19 Å), 6.3 Zn–O (1.99 Å) and 2.1 Ga–O (1.90 Å) bonds per nm², for the two new faces together.", "The slab's two sides differ, so its energy and stress are their means, and any pair of numbers is in the order of the terminations.", "The slab is bare and stoichiometric. A learned potential (PET-OMat) chose its cut and starting positions, from which r²SCAN relaxed it, with its middle held. A reconstruction may have been missed.", "The remaining notes are on the crystal's structure and ground state.", "The gap of an oxide of Zn, Cd, In or tetravalent Sn in r²SCAN is often half the real one."], "caution": "Some of these results are doubtful; see the notes after them.", "values": {"mean_surface_energy_J_per_m2": 1.45, "ionisation_energy_eV": null, "electron_affinity_eV": null, "mean_tensile_surface_stress_averaged_over_directions_N_per_m": 1.4, "outer_atoms_move_out_from_slab_middle_A": [{"O": {"least": -0.07, "greatest": 0.65}}, {"O": {"least": -0.36, "greatest": -0.11}}]}, "structure": {"cell": {"a": 3.288, "c": 41.393}, "sites": [["Zn", "3a", 0, 0, 0], ["Zn", "3a", 0, 0, 0.1243], ["Zn", "3a", 0, 0, 0.5197], ["In", "3a", 0, 0, 0.2599], ["Ga", "3a", 0, 0, 0.3955], ["O", "3a", 0, 0, 0.0624], ["O", "3a", 0, 0, 0.1719], ["O", "3a", 0, 0, 0.3481], ["O", "3a", 0, 0, 0.4431], ["O", "3a", 0, 0, 0.5671], ["O", "3a", 0, 0, 0.9528]], "relaxed_in": "r²SCAN", "starting_structure": "a calculated one from the Materials Project", "slab": {"atoms": 66, "thickness_A": 16.2, "surface_cell": {"a": 3.29, "b": 14.68, "gamma": 83.6}}}, "ground_state": {"method": "r²SCAN", "program": "dft", "energy_above_hull_meV_per_atom": 14, "magnetic_order": "none"}, "notes_on_the_results": {"notes": ["Once relaxed, the slab seems to have an electric field inside, which tilts its levels from one face to the other. So its levels are unreliable, and aren't given as values.", "Relaxing moves In atoms by up to 1.7 Å, so the values are of a face that has rearranged, and may no longer end as it was cut.", "The slab has a gap of at most 0.4 eV, because its faces have states of their own or charge passes between them. Moments or a larger reconstruction could widen the gap and lower the energy.", "The surface stress isn't converged with thickness: a thinner slab gives 1.1 N/m."]}, "run_times": {"this_property": ["The learned potential PET-OMat, first guess at the structure, which DFT may not use (11 atoms): 9 s on 4 vCPUs (AMD EPYC).", "The learned potential PET-OMat, screening and relaxations of candidate slabs, 6 runs (at most 128 atoms): from 31 s (1 face) to 4.0 min (14 faces) on 16 vCPUs, summing to 11 min.", "r²SCAN single point, 23 runs: from 14 s (44 atoms, 10 k-points, cell with vacuum) to 7.0 min (132 atoms, 36 k-points, cell with vacuum) on 16 vCPUs (AMD EPYC), summing to 41 min.", "r²SCAN single point, 7 runs: from 13 s (11 atoms, 98 k-points) to 36 s (11 atoms, 234 k-points) on 4 vCPUs (AMD EPYC), summing to 2.9 min.", "r²SCAN relaxation in a fixed cell (77 atoms, 6 k-points, cell with vacuum, 5 steps): 33 s on 16 vCPUs (AMD EPYC).", "r²SCAN single point, 2 runs: 15 s (11 atoms, 120 k-points) and 7.8 min (77 atoms, 8 k-points, cell with vacuum) on 4 vCPUs (AMD EPYC).", "r²SCAN relaxation in a fixed cell, 3 runs (cell with vacuum): from 24 s (44 atoms, 10 k-points, 5 steps) to 67 s (121 atoms, 6 k-points, 5 steps) on 16 vCPUs (AMD EPYC), summing to 2.3 min.", "r²SCAN single point with band energies, 2 runs (cell with vacuum): 88 s (66 atoms, 18 k-points, bands at 29 k-points) and 2.9 min (121 atoms, 8 k-points, bands at 22 k-points) on 16 vCPUs (AMD EPYC).", "r²SCAN single point with band energies, 2 runs (11 atoms, bands at 1 k-point): 6 s (64 k-points) and 7 s (100 k-points) on 4 vCPUs (AMD EPYC).", "HSE06 single point with band energies (11 atoms, 100 k-points, bands at 1 k-point): 73 s on 16 vCPUs (Intel Xeon).", "HSE06 single point, 2 runs (cell with vacuum): 99 s (77 atoms, 3 k-points) and 1.8 min (44 atoms, 10 k-points) on 16 vCPUs (AMD EPYC).", "Together these used 18 vCPU-hours.", "These runs were for 8 cuts of its faces together."]}}